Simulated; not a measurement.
{"formula": "K2(PF6)Br", "space_group": "C2/m", "property": "spin–orbit splittings at the band edges", "method": {"name": "r²SCAN with spin–orbit coupling", "program": "dft", "known_error": "In our tests on 11 semiconductors with no atom heavier than tellurium, r²SCAN's split-off energies were typically 5% under the measured ones (in Carrier and Wei, arXiv:cond-mat/0403409), while its gaps are usually too narrow, and its spin splittings have had only one test against measurement (Sakano et al., arXiv:1205.3005)."}, "notes": ["The bands, and so the gap, were made self-consistent with spin–orbit coupling, with no atom moved.", "The crystal has an inversion, which with time reversal keeps every level twofold, so no band's spins are split.", "The remaining notes are on the crystal's structure and ground state.", "The gap of a halide in r²SCAN is typically 25 to 35% too narrow, by our tests."], "caution": "The crystal's structure or ground state is in some doubt; see the notes after the results.", "structure": {"cell": {"a": 8.801, "b": 5.051, "c": 8.719, "beta": 108.01}, "sites": [["K", "4i", 0.2461, 0, 0.7209], ["P", "2a", 0, 0, 0], ["Br", "2d", 0, 0.5, 0.5], ["F", "4i", 0.1563, 0, 0.1591], ["F", "8j", 0.0798, 0.2259, 0.9191]], "relaxed_in": "r²SCAN", "starting_structure": "a calculated one from the Alexandria database"}, "values": {"r²SCAN_gap_without_the_coupling_eV": 5.32, "r²SCAN_gap_with_the_coupling_eV": 5.2, "valence_top_at": "Γ", "conduction_bottom_at": "Γ", "valence_spin_splitting_meV": 0, "valence_spin_splitting_coefficient_α_eV_Å": 0, "conduction_spin_splitting_meV": 0, "conduction_spin_splitting_coefficient_α_eV_Å": 0}, "ground_state": {"method": "r²SCAN", "program": "dft", "energy_above_hull_meV_per_atom": 22, "magnetic_order": "none"}, "notes_on_the_results": {"notes": ["Without the coupling, neither edge is a threefold level that lies clear of the other bands, so no split-off energy is given.", "The remaining notes are on the crystal's structure and ground state.", "The crystal's relaxation moved far from the starting structure."]}, "run_times": {"this_property": ["r²SCAN+SOC single point with band energies (10 atoms, 64 k-points, with a search for the band edges over many further k-points): 18 s on 16 vCPUs (Intel Xeon)."]}}